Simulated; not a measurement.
{"formula": "K2Zn(SeO4)2·6H2O", "space_group": "P2_1/c", "property": "spin–orbit splittings at the band edges", "method": {"name": "r²SCAN with spin–orbit coupling", "program": "dft", "known_error": "In our tests on 11 semiconductors with no atom heavier than tellurium, r²SCAN's split-off energies were typically 5% under the measured ones (in Carrier and Wei, arXiv:cond-mat/0403409), while its gaps are usually too narrow, and its spin splittings have had only one test against measurement (Sakano et al., arXiv:1205.3005)."}, "notes": ["The bands, and so the gap, were made self-consistent with spin–orbit coupling, with no atom moved.", "The crystal has an inversion, which with time reversal keeps every level twofold, so no band's spins are split.", "Coordinates of k are in the reciprocal axes of the conventional cell.", "The remaining notes are on the crystal's structure and ground state.", "The gap in r²SCAN is typically 20 to 30% too narrow, by our tests."], "values": {"r²SCAN_gap_without_the_coupling_eV": 4.58, "r²SCAN_gap_with_the_coupling_eV": 4.57, "valence_top_at": "zone-boundary point k = (0.5, 0, 0)", "conduction_bottom_at": "Γ", "valence_spin_splitting_meV": 0, "valence_spin_splitting_coefficient_α_eV_Å": 0, "conduction_spin_splitting_meV": 0, "conduction_spin_splitting_coefficient_α_eV_Å": 0}, "structure": {"cell": {"a": 6.278, "b": 12.307, "c": 9.134, "beta": 103.84}, "sites": [["K", "4e", 0.3407, 0.162, 0.6388], ["Zn", "2a", 0, 0, 0], ["H", "4e", 0.0049, 0.1884, 0.8592], ["H", "4e", 0.073, 0.5991, 0.7648], ["H", "4e", 0.0987, 0.123, 0.2517], ["H", "4e", 0.3175, 0.0833, 0.2132], ["H", "4e", 0.3342, 0.5558, 0.398], ["H", "4e", 0.3327, 0.6398, 0.5277], ["Se", "4e", 0.2761, 0.6333, 0.0856], ["O", "4e", 0.0325, 0.6741, 0.1038], ["O", "4e", 0.036, 0.1141, 0.8308], ["O", "4e", 0.1697, 0.1112, 0.1685], ["O", "4e", 0.254, 0.5679, 0.9261], ["O", "4e", 0.2936, 0.5647, 0.4948], ["O", "4e", 0.3908, 0.5517, 0.2256], ["O", "4e", 0.4392, 0.7391, 0.0904]], "relaxed_in": "r²SCAN", "starting_structure": "a measured one from the Crystallography Open Database"}, "ground_state": {"method": "r²SCAN", "program": "dft", "energy_above_hull_meV_per_atom": 0, "magnetic_order": "none"}, "notes_on_the_results": {"notes": ["Without the coupling, neither edge is a threefold level that lies clear of the other bands, so no split-off energy is given."]}, "run_times": {"this_property": ["r²SCAN+SOC single point with band energies (62 atoms, 12 k-points, with a search for the band edges over many further k-points): 42 s on 16 vCPUs (AMD EPYC)."]}}